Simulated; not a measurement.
{"formula": "LaCuO2", "space_group": "P6_3/mmc", "property": "surface energy and band edges", "of": {"face": "(1 0 -1 1)", "termination": "half a plane of La, with O at 0.82 Å beneath it as cut"}, "method": {"name": "r²SCAN on a slab, with HSE06 for the band edges that are marked so", "program": "dft", "known_error": "In our tests on ten faces, ionisation energies were on average 0.4 eV off in HSE06 and 0.8 in r²SCAN, and up to 1.1 and 1.7 too low (MgO), and seven faces' affinities 0.3 and 0.4 eV off on average, and up to 0.9 and 1.2; the surface energy is untested."}, "notes": ["The band edges are the crystal's own, and leave out the face's states in the gap.", "The cut leaves half of one plane on each side, and a face that ends in a whole plane can have very different values.", "The cut breaks 11.0 La–O (2.45 Å) bonds per nm², for the two new faces together.", "The slab is bare and stoichiometric. A learned potential (PET-OMat) chose its cut and starting positions, from which r²SCAN relaxed it, with its middle held. A reconstruction may have been missed.", "The remaining notes are on the crystal's structure and ground state.", "r²SCAN binds monovalent Cu in oxides too weakly against divalent Cu and the metal, by about 0.1 eV for each Cu atom in our test against measurement. So it makes Cu₂O unstable against CuO and Cu, though the real one is stable.", "r²SCAN puts Cu's and Ag's filled d levels too high, so such a compound's gap is typically 0.8 to 1.5 eV too narrow, and can close."], "caution": "Some of these results are doubtful; see the notes after them.", "structure": {"cell": {"a": 3.851, "c": 11.267}, "sites": [["La", "2a", 0, 0, 0], ["Cu", "2c", "1/3", "2/3", 0.25], ["O", "4f", "1/3", "2/3", 0.0907]], "relaxed_in": "r²SCAN", "starting_structure": "a calculated one from the Open Quantum Materials Database", "slab": {"atoms": 96, "thickness_A": 19.2, "surface_cell": {"a": 7.7, "b": 11.91, "gamma": 80.7}}}, "values": {"surface_energy_J_per_m2": 0.86, "ionisation_energy_eV": 3.37, "electron_affinity_eV": 0.62, "ionisation_energy_hse06_eV": 4.07, "electron_affinity_hse06_eV": 0.25, "gap_at_face_eV": 2.04, "filled_surface_states_above_valence_top_eV": 0.24, "empty_surface_states_below_conduction_bottom_eV": 0.47, "tensile_surface_stress_averaged_over_directions_N_per_m": 0.0, "outer_atoms_move_out_from_slab_middle_A": {"La": -0.23}}, "ground_state": {"method": "r²SCAN", "program": "dft", "energy_above_hull_meV_per_atom": 19, "magnetic_order": "none"}, "notes_on_the_results": {"notes": ["The lowest of the face's empty states lies only 1.09 eV under the vacuum level, and so may reach well outside the face."]}, "run_times": {"this_property": ["The learned potential PET-OMat, first guess at the structure, which DFT may not use (8 atoms): 10 s on 4 vCPUs (AMD EPYC).", "The learned potential PET-OMat, screening and relaxations of candidate slabs, 3 runs (at most 128 atoms): from 1.7 min (1 face) to 11 min (13 faces) on 16 vCPUs (AMD EPYC), summing to 16 min.", "r²SCAN relaxation in a fixed cell, 6 runs (cell with vacuum): from 21 s (32 atoms, 10 k-points, 5 steps) to 98 s (96 atoms, 6 k-points, 5 steps) on 16 vCPUs (AMD EPYC), summing to 5.2 min.", "r²SCAN single point, 5 runs: from 11 s (8 atoms, 96 k-points) to 54 s (32 atoms, 12 k-points, cell with vacuum) on 4 vCPUs (AMD EPYC), summing to 2.1 min.", "r²SCAN single point, 7 runs (cell with vacuum): from 15 s (64 atoms, 2 k-points) to 59 s (96 atoms, 6 k-points) on 16 vCPUs (AMD EPYC), summing to 4.3 min.", "r²SCAN single point with band energies, 3 runs (cell with vacuum): from 59 s (48 atoms, 12 k-points, bands at 21 k-points) to 3.2 min (96 atoms, 6 k-points, bands at 17 k-points) on 16 vCPUs (AMD EPYC), summing to 6.7 min.", "r²SCAN single point with band energies, 2 runs (8 atoms, bands at 1 k-point): 5 s (54 k-points) and 6 s (72 k-points) on 4 vCPUs (AMD EPYC).", "HSE06 single point with band energies (8 atoms, 72 k-points, bands at 2 k-points): 12 s on 16 vCPUs (AMD EPYC).", "HSE06 single point, 3 runs (cell with vacuum): from 80 s (32 atoms, 8 k-points) to 3.1 min (64 atoms, 4 k-points) on 16 vCPUs (AMD EPYC), summing to 6.2 min.", "Together these used 10 vCPU-hours.", "These runs were for 3 cuts of its faces together."]}}